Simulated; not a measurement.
{"material": "amorphous SiO₂/largely crystalline HfO₂ with an oxide layer of 75% Ac and 25% Mg", "family": "dipole layers between amorphous silica and largely crystalline hafnia", "design": {"dopant": "Mg", "codopant": "Ac", "share": 75}, "added_cations_1e14_per_cm2": {"Ac": 5.44, "Mg": 1.81}, "method": "Learned potentials made this structure. NEP89 quenched the two films, and PET-MAD relaxed them, and then, with every mass set to 25 u, melted the middle of the stack at 5000 K, held it at 3200 K for 4.5 ps, cooled it to 1400 K in 9 ps and then to 100 K, and relaxed it. r²SCAN at 500 eV (PAW, Γ point, dipole correction) then relaxed it for up to 12 steps, towards 0.12 eV/Å. Atoms tagged 0 stayed where the potentials put them, and those tagged 2 moved as one body. The undoped stacks' and crystalline oxides' values were calculated beforehand in the DFT code, with the same PAW files. A threshold shift is the vacuum step of a blank, which is the same stack with a layer of HfO₂, less this stack's.", "check_against_measurements": "This method missed its check: for six elements, differences between mean shifts were 0.32 V off, where 0.25 was allowed and predicting no change gives 0.44. That supports a large change's direction, and not its size. The other quantities are unchecked. No measured shift was compared for Ac.", "limits": "There is no silicon channel, gate metal or fixed charge, and the layer was put at the interface by hand. The potentials have no explicit long-range electrostatics. PET-MAD's energies favour large dipoles more than r²SCAN's do, so it probably exaggerates differences between layers. The slab's free faces can set its gap. The melt's height is fixed by an assumed volume for each oxide, which the added thickness mostly repeats.", "note": "This is one small glass. Its step scatters from glass to glass by 0.6 to 1.2 V, depending on the layer, so only the mean of many is a prediction. A state's shares are as the DFT code divides it among the atoms, and another division would give other shares.", "zero_of_the_shifts": "The blank only adds HfO₂ to HfO₂, which should shift nothing, yet its vacuum step lies 0.26 ± 0.05 V from that of the stack with no layer, for an unknown cause. So the zero of these shifts is unsure by about that much, and those from the blank were mostly more negative than the measured ones.", "threshold_shift_of_all_cells_V": {"mean": -0.437, "standard_error": 0.076, "cells": 127, "mean_from_the_stack_with_no_layer": -0.168}, "r2SCAN": {"vacuum_step_hafnia_less_silica_eV": 0.119, "slab_gap_eV": 3.83, "highest_filled_state_shares": {"Si": 0.0, "O": 0.94, "Hf": 0.04, "Ac": 0.01, "Mg": 0.0}, "lowest_empty_state_shares": {"Si": 0.21, "O": 0.7, "Hf": 0.02, "Ac": 0.05, "Mg": 0.02}, "threshold_shift_V": -2.037, "largest_force_left_eV_per_angstrom": 0.12, "dopants": {"Ac": {"effective_coordination_number": 5.86, "oxygen_bond_angstrom": 2.551, "share_of_its_oxygens_on_Si": 0.26, "share_of_its_oxygens_on_Hf": 0.78}, "Mg": {"effective_coordination_number": 4.04, "oxygen_bond_angstrom": 2.013, "share_of_its_oxygens_on_Si": 0.44, "share_of_its_oxygens_on_Hf": 0.56}}, "Si_O_Si_bridges": 44, "oxygens_on_one_Si": 8, "O_O_bonds": 0}, "structure_from_the_learned_potentials": {"cell_angstrom": [10.5, 10.5, 29.0], "elements": "Si Si O O Si O Si O O O O O Si O O O Si O O O O Si O O Si O O O O O Si O O O O O O Si O O Si O O O Si O O O O O O Si O Si O O O Si O Si Si O Si Si Si Si Si O Si O Si O O O O Hf O Hf O O Hf O O Hf Hf Hf O Hf Hf O Hf O O O O O O O O Hf Hf O O O Hf Hf O Hf O O O O O Hf O O Hf Hf O O O Hf O O O O O Hf O O O Hf Hf O O O O Hf Hf Hf O O O O O O Ac O O O Ac O O O Ac Ac O Mg Mg Ac Ac O O", "tags": "1110110010101001010011110011100110001110111001110010000001111010000001102221222211111211211112222121222122122211211222111121112111222122112121211111111111111111111", "positions_angstrom": [[0.312, 7.872, 10.506], [10.459, 4.928, 10.856], [9.358, 7.821, 9.785], [8.092, 8.083, 7.548], [0.148, 2.526, 8.818], [0.902, 0.275, 11.851], [3.524, 4.917, 7.573], [3.116, 3.634, 6.629], [2.643, 0.846, 10.072], [4.098, 6.416, 5.082], [4.825, 2.71, 11.079], [0.769, 2.7, 5.652], [1.167, 0.211, 10.25], [2.774, 8.664, 6.052], [2.64, 6.227, 7.214], [7.188, 1.79, 9.808], [5.498, 5.743, 5.714], [0.271, 3.682, 9.922], [1.29, 6.825, 5.126], [4.812, 10.078, 5.646], [7.952, 8.273, 13.017], [4.502, 4.212, 10.502], [0.453, 8.166, 12.126], [5.107, 0.229, 10.505], [6.309, 0.128, 5.84], [5.06, 5.32, 7.22], [2.299, 5.629, 13.929], [3.516, 4.773, 11.714], [3.616, 4.498, 9.165], [6.863, 2.955, 7.283], [2.055, 2.389, 6.609], [4.901, 1.847, 8.598], [5.335, 7.916, 12.917], [10.346, 6.828, 7.467], [1.585, 2.335, 8.167], [8.13, 5.674, 8.561], [9.911, 9.924, 13.782], [0.761, 9.591, 12.942], [6.618, 1.505, 12.429], [6.619, 6.899, 5.658], [8.93, 8.685, 14.225], [10.461, 1.073, 9.548], [7.043, 6.854, 11.036], [3.594, 10.123, 8.081], [2.75, 7.057, 5.821], [8.806, 4.969, 11.024], [6.082, 4.69, 10.23], [2.344, 2.926, 13.36], [6.418, 1.572, 5.081], [9.166, 7.465, 5.226], [9.773, 7.45, 14.785], [3.431, 10.082, 6.474], [10.021, 4.987, 5.715], [7.791, 7.989, 5.94], [2.642, 0.963, 6.111], [6.151, 4.342, 5.106], [6.517, 0.387, 7.425], [2.32, 4.438, 12.821], [1.125, 9.118, 9.832], [4.049, 0.62, 9.274], [6.017, 1.542, 10.968], [9.66, 3.036, 7.636], [7.472, 5.56, 10.157], [9.029, 7.041, 8.387], [10.364, 6.546, 5.856], [6.956, 3.012, 5.65], [6.589, 1.735, 8.31], [8.534, 3.008, 5.254], [9.867, 3.431, 6.061], [0.704, 6.292, 10.334], [6.746, 7.22, 12.635], [7.341, 9.453, 5.387], [6.013, 7.411, 23.913], [8.406, 9.16, 21.906], [3.206, 0.41, 23.861], [6.119, 2.868, 16.993], [5.684, 2.161, 22.102], [9.822, 0.407, 22.391], [6.013, 0.411, 23.914], [3.156, 9.162, 21.904], [1.234, 6.686, 17.705], [4.409, 1.981, 17.936], [9.465, 2.083, 17.992], [3.43, 1.97, 19.816], [8.964, 0.474, 16.397], [7.157, 9.16, 23.491], [1.119, 3.644, 16.108], [8.204, 2.093, 19.781], [4.571, 7.411, 22.387], [9.553, 4.76, 14.808], [2.84, 9.126, 19.904], [9.736, 0.563, 20.226], [4.407, 7.847, 20.018], [5.684, 5.66, 22.101], [3.155, 2.162, 21.904], [0.764, 0.407, 23.917], [3.155, 5.664, 21.904], [9.391, 2.115, 15.214], [8.454, 3.912, 23.865], [8.841, 5.647, 19.758], [1.909, 5.658, 23.492], [6.013, 3.912, 23.915], [0.434, 9.159, 22.104], [9.898, 5.636, 17.815], [7.158, 5.66, 23.492], [1.908, 2.158, 23.491], [5.382, 7.277, 16.744], [7.158, 2.16, 23.492], [0.763, 3.909, 23.919], [3.204, 3.91, 23.86], [7.43, 8.486, 18.317], [1.588, 7.704, 19.282], [8.405, 2.162, 21.907], [9.67, 3.802, 16.532], [7.227, 0.315, 19.661], [3.205, 7.411, 23.863], [9.821, 7.408, 22.392], [4.572, 3.912, 22.387], [4.414, 0.258, 20.206], [7.207, 5.836, 18.824], [9.443, 3.812, 20.244], [2.922, 3.255, 16.954], [0.433, 5.658, 22.105], [7.103, 1.02, 16.853], [8.13, 9.315, 15.497], [1.833, 0.442, 20.133], [0.433, 2.159, 22.106], [2.337, 9.919, 16.067], [4.286, 3.734, 20.254], [0.649, 0.563, 16.408], [0.765, 7.408, 23.916], [1.91, 9.157, 23.49], [9.821, 3.908, 22.392], [9.48, 7.47, 20.232], [8.454, 7.411, 23.866], [8.454, 0.409, 23.864], [2.864, 1.61, 15.638], [8.583, 9.305, 19.671], [4.573, 0.412, 22.388], [0.589, 0.832, 18.637], [5.683, 9.161, 22.101], [1.882, 2.482, 18.538], [8.405, 5.662, 21.906], [6.832, 3.109, 18.872], [2.026, 9.615, 13.918], [4.656, 4.293, 16.769], [4.09, 7.238, 14.792], [1.94, 7.872, 16.243], [2.85, 9.924, 17.981], [0.681, 4.694, 12.3], [5.544, 9.891, 17.944], [7.61, 4.135, 16.356], [4.252, 9.744, 15.465], [6.84, 5.909, 13.627], [4.357, 1.142, 13.783], [7.65, 6.804, 16.547], [2.516, 5.276, 17.827], [0.305, 5.996, 14.04], [1.046, 2.132, 14.843], [7.621, 3.577, 13.782], [4.776, 5.717, 18.974], [9.738, 9.821, 18.022], [5.795, 2.546, 14.912]]}, "structure_after_r2SCAN": {"cell_angstrom": [10.5, 10.5, 29.0], "elements": "Si Si O O Si O Si O O O O O Si O O O Si O O O O Si O O Si O O O O O Si O O O O O O Si O O Si O O O Si O O O O O O Si O Si O O O Si O Si Si O Si Si Si Si Si O Si O Si O O O O Hf O Hf O O Hf O O Hf Hf Hf O Hf Hf O Hf O O O O O O O O Hf Hf O O O Hf Hf O Hf O O O O O Hf O O Hf Hf O O O Hf O O O O O Hf O O O Hf Hf O O O O Hf Hf Hf O O O O O O Ac O O O Ac O O O Ac Ac O Mg Mg Ac Ac O O", "tags": "1110110010101001010011110011100110001110111001110010000001111010000001102221222211111211211112222121222122122211211222111121112111222122112121211111111111111111111", "positions_angstrom": [[0.378, 7.773, 10.401], [10.46, 4.874, 10.812], [9.373, 7.808, 9.777], [8.092, 8.083, 7.548], [0.134, 2.455, 8.813], [0.86, 0.108, 11.76], [3.524, 4.917, 7.573], [3.116, 3.634, 6.629], [2.636, 0.8, 10.047], [4.098, 6.416, 5.082], [4.952, 2.645, 11.041], [0.769, 2.7, 5.652], [1.173, 0.106, 10.18], [2.774, 8.664, 6.052], [2.64, 6.227, 7.214], [7.242, 1.746, 9.762], [5.498, 5.743, 5.714], [0.203, 3.538, 9.979], [1.29, 6.825, 5.126], [4.812, 10.078, 5.646], [8.16, 8.014, 12.876], [4.548, 4.122, 10.46], [0.613, 7.997, 12.0], [5.142, 0.164, 10.442], [6.309, 0.128, 5.84], [5.06, 5.32, 7.22], [2.421, 5.297, 13.936], [3.562, 4.648, 11.665], [3.628, 4.45, 9.138], [6.863, 2.955, 7.283], [2.055, 2.389, 6.609], [4.898, 1.84, 8.58], [5.497, 8.076, 13.0], [10.346, 6.828, 7.467], [1.585, 2.335, 8.167], [8.13, 5.674, 8.561], [10.059, 9.654, 13.738], [0.886, 9.4, 12.839], [6.78, 1.265, 12.32], [6.619, 6.899, 5.658], [9.071, 8.407, 14.139], [10.473, 0.958, 9.443], [6.948, 6.797, 11.01], [3.594, 10.123, 8.081], [2.75, 7.057, 5.821], [8.81, 4.964, 10.992], [6.101, 4.629, 10.124], [2.242, 2.679, 13.094], [6.418, 1.572, 5.081], [9.166, 7.465, 5.226], [9.92, 7.183, 14.702], [3.431, 10.082, 6.474], [10.021, 4.987, 5.715], [7.791, 7.989, 5.94], [2.642, 0.963, 6.111], [6.151, 4.342, 5.106], [6.517, 0.387, 7.425], [2.351, 4.212, 12.735], [1.175, 9.024, 9.701], [4.054, 0.612, 9.277], [6.087, 1.449, 10.928], [9.66, 3.036, 7.636], [7.463, 5.532, 10.146], [9.029, 7.041, 8.387], [10.364, 6.546, 5.856], [6.956, 3.012, 5.65], [6.589, 1.735, 8.31], [8.534, 3.008, 5.254], [9.867, 3.431, 6.061], [0.684, 6.181, 10.133], [6.776, 7.171, 12.63], [7.341, 9.453, 5.387], [6.264, 7.02, 23.764], [8.656, 8.769, 21.757], [3.456, 0.019, 23.712], [6.335, 2.426, 16.908], [5.935, 1.77, 21.953], [10.073, 0.016, 22.242], [6.263, 0.02, 23.765], [3.406, 8.77, 21.755], [1.462, 6.262, 17.562], [4.612, 1.555, 17.784], [9.717, 1.699, 17.843], [3.65, 1.591, 19.661], [9.167, 0.122, 16.274], [7.407, 8.769, 23.342], [1.311, 3.22, 15.927], [8.464, 1.685, 19.628], [4.822, 7.02, 22.238], [9.668, 4.508, 14.77], [3.009, 8.762, 19.788], [10.023, 0.162, 20.076], [4.648, 7.564, 19.8], [5.935, 5.269, 21.952], [3.406, 1.771, 21.755], [1.014, 0.016, 23.768], [3.406, 5.273, 21.756], [9.482, 1.791, 15.075], [8.704, 3.52, 23.716], [9.084, 5.248, 19.62], [2.159, 5.267, 23.343], [6.263, 3.521, 23.766], [0.684, 8.768, 21.955], [10.135, 5.232, 17.697], [7.409, 5.269, 23.343], [2.159, 1.767, 23.342], [5.592, 6.829, 16.79], [7.408, 1.768, 23.343], [1.014, 3.518, 23.77], [3.454, 3.519, 23.711], [7.752, 8.078, 18.19], [1.893, 7.236, 19.144], [8.656, 1.77, 21.758], [9.887, 3.378, 16.41], [7.509, -0.113, 19.592], [3.456, 7.02, 23.714], [10.071, 7.017, 22.243], [4.823, 3.52, 22.238], [4.626, -0.134, 20.048], [7.437, 5.442, 18.736], [9.69, 3.414, 20.107], [3.152, 2.809, 16.735], [0.684, 5.267, 21.956], [7.333, 0.596, 16.866], [8.206, 9.013, 15.365], [2.066, 0.101, 20.085], [0.683, 1.768, 21.958], [2.452, 9.523, 15.918], [4.521, 3.327, 20.122], [0.826, 0.24, 16.154], [1.015, 7.017, 23.767], [2.16, 8.766, 23.342], [10.072, 3.517, 22.244], [9.755, 7.07, 20.097], [8.705, 7.02, 23.717], [8.705, 0.018, 23.715], [3.127, 1.191, 15.399], [8.886, 8.912, 19.524], [4.823, 0.021, 22.24], [0.898, 0.419, 18.48], [5.934, 8.77, 21.952], [2.118, 2.098, 18.366], [8.656, 5.271, 21.758], [7.069, 2.708, 18.789], [2.201, 9.431, 13.741], [4.869, 3.846, 16.524], [4.359, 6.7, 14.822], [2.093, 7.472, 16.084], [2.67, 9.638, 17.89], [0.748, 4.704, 12.217], [5.791, 9.398, 17.936], [7.797, 3.743, 16.282], [4.407, 9.204, 15.57], [6.718, 5.841, 13.609], [4.874, 0.275, 13.798], [7.916, 6.374, 16.438], [2.756, 4.88, 17.594], [0.47, 5.718, 14.063], [1.309, 1.74, 14.623], [7.737, 3.29, 13.772], [4.984, 5.343, 18.85], [10.002, 9.453, 17.847], [6.116, 1.977, 14.872]]}, "run_times": ["melt and quench of 2 cells with the learned potential PET-MAD, 64 runs (163 atoms): 2,132 to 4,833 s each on 4 vCPUs (AMD EPYC, Intel Xeon).", "r²SCAN relaxation, 127 runs (163 atoms): 269 to 2,180 s each on 16 vCPUs (AMD EPYC, Intel Xeon).", "HSE06 single point, 4 runs (163 atoms): 701 to 1,604 s each on 16 vCPUs (AMD EPYC, Intel Xeon)."]}